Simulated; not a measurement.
{"formula": "Ag2Ti4O9", "space_group": "C2/m", "property": "spin–orbit splittings at the band edges", "method": {"name": "r²SCAN with spin–orbit coupling", "program": "dft", "known_error": "In our tests on 11 semiconductors with no atom heavier than tellurium, r²SCAN's split-off energies were typically 5% under the measured ones (in Carrier and Wei, arXiv:cond-mat/0403409), while its gaps are usually too narrow, and its spin splittings have had only one test against measurement (Sakano et al., arXiv:1205.3005)."}, "notes": ["The bands, and so the gap, were made self-consistent with spin–orbit coupling, with no atom moved.", "The crystal has an inversion, which with time reversal keeps every level twofold, so no band's spins are split.", "Coordinates of k are in the reciprocal axes of the conventional cell.", "The remaining notes are on the crystal's structure and ground state.", "r²SCAN puts Cu's and Ag's filled d levels too high, so such a compound's gap is typically 0.8 to 1.5 eV too narrow, and can close."], "values": {"r²SCAN_gap_without_the_coupling_eV": 1.96, "r²SCAN_gap_with_the_coupling_eV": 1.94, "valence_top_at": "zone-boundary point k = (0, 0, 0.5)", "conduction_bottom_at": "zone-boundary point k = (1, 0, 0)", "valence_spin_splitting_meV": 0, "valence_spin_splitting_coefficient_α_eV_Å": 0, "conduction_spin_splitting_meV": 0, "conduction_spin_splitting_coefficient_α_eV_Å": 0}, "structure": {"cell": {"a": 17.57, "b": 3.721, "c": 12.132, "beta": 110.14}, "sites": [["Ag", "4i", 0.0187, 0, 0.3801], ["Ag", "4i", 0.0597, 0, 0.1585], ["Ti", "4i", 0.2564, 0, 0.8363], ["Ti", "4i", 0.3017, 0, 0.6086], ["Ti", "4i", 0.3454, 0, 0.3821], ["Ti", "4i", 0.3853, 0, 0.1445], ["O", "4i", 0.1439, 0, 0.8436], ["O", "4i", 0.1873, 0, 0.6332], ["O", "4i", 0.229, 0, 0.4209], ["O", "4i", 0.2709, 0, 0.2057], ["O", "4i", 0.3188, 0, 0.9817], ["O", "4i", 0.3437, 0, 0.7665], ["O", "4i", 0.3881, 0, 0.5509], ["O", "4i", 0.4306, 0, 0.3354], ["O", "4i", 0.4813, 0, 0.1366]], "relaxed_in": "r²SCAN", "starting_structure": "a calculated one from the Materials Cloud three-dimensional crystals database, as copied in the data set Massive Atomic Diversity"}, "ground_state": {"method": "r²SCAN", "program": "dft", "energy_above_hull_meV_per_atom": 20, "magnetic_order": "none"}, "notes_on_the_results": {"notes": ["Without the coupling, neither edge is a threefold level that lies clear of the other bands, so no split-off energy is given."]}, "run_times": {"this_property": ["r²SCAN+SOC single point with band energies (30 atoms, 36 k-points, with a search for the band edges): 17 min on 16 vCPUs (AMD EPYC)."]}}